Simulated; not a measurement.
{"formula": "Ca2RuO4", "space_group": "I4/mmm", "property": "Bader charges", "method": {"name": "r²SCAN, with Bader's analysis of the density", "program": "our DFT code", "known_error": "In our tests on over 100 crystals, our DFT code's and VASP's mean charges of an element differed by 0.01 e in the median, and by about 0.3 e at most, in perchlorates, where our DFT code's match a calculation with all the electrons."}, "notes": ["Sites are numbered by element in the order of the structure's list, and are given only where an element's atoms differ by 0.05 e or more.", "A Bader charge is not an oxidation state: in a salt it's usually smaller, and in an alloy it also counts how the atoms share the space.", "Our own script averages the atoms' charges, and gives any maximum of the density on a bond between two like atoms of a non-metal or metalloid to those atoms.", "Electrons between the atoms, as in an electride, count as an atom's unless the density has a maximum there.", "The remaining notes are on the crystal's structure and ground state.", "Without a U, r²SCAN can turn an insulating oxide or halide with moments into a metal.", "r²SCAN can give a metal moments that are too large, or that the real one lacks, and can choose the wrong order."], "caution": "The crystal's structure or ground state is in some doubt; see the notes after the results.", "values": {"mean_charges_e": {"Ca": 1.6, "Ru": 1.86, "O": -1.26}, "charges_of_unlike_sites_e": {"O1": -1.19, "O2": -1.34}, "mean_basin_volumes_Å3": {"Ca": 12.2, "Ru": 9.9, "O": 13.5}}, "structure": {"cell": {"a": 3.832, "c": 12}, "sites": [["Ca", "4e", 0, 0, 0.3527], ["Ru", "2a", 0, 0, 0], ["O", "4c", 0, 0.5, 0], ["O", "4e", 0, 0, 0.1688]], "relaxed_in": "r²SCAN", "starting_structure": "a calculated one from the Open Quantum Materials Database"}, "ground_state": {"method": "r²SCAN", "program": "our DFT code", "energy_above_hull_meV_per_atom": 75, "magnetic_order": "ferromagnetic", "kind_of_order_is_decided_in_this_method": false}, "notes_on_the_results": {"notes": ["The remaining notes are on the crystal's structure and ground state.", "Another structure of this formula, a measured one (COD 1526044) in space group Pbca, lies 55 meV per atom below the crystal.", "The magnetic order is undecided, since the lowest states are too close to rank with confidence.", "The Ru ions lie on a symmetry axis and, by a rough count from the net moment, may have their d level partly filled, and no run started from a Jahn–Teller distortion that alternates from ion to ion. So r²SCAN could have missed a gap that needs such a distortion, or an order of the orbitals or charges.", "The ground state leaves out spin–orbit coupling, which is strong on Ru, and can change or remove the moments, and with them the order and any gap."]}, "run_times": {"this_property": ["Our DFT code, r²SCAN single point with Bader charges (7 atoms, 1,600 k-points, spin-polarised): 57 s on 4 vCPUs (AMD EPYC)."]}}